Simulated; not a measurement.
{"material": "Zn on c-BN(001)", "family": "contacts to nitride semiconductors", "design": {"semiconductor": "c-BN", "face": "(001)", "contact": "Zn"}, "name": "Zn on c-BN(001)", "semiconductor": "c-BN", "semiconductor_face": "(001)", "contact": "Zn", "contact_structure": "hcp", "contact_space_group": "P6_3/mmc", "spin": "none, so any magnetic order is left out", "terminating_element": null, "segregated_element": null, "method": "Periodic cells of alternating semiconductor and contact, each with two interfaces and its own orientation of the contact, which takes the strain. The learned potential PET-MAD chose each cell's endings and arrangement. Our DFT code then relaxed all but the semiconductor's middle in r²SCAN (PAW, 480 eV). That build's own runs of the bulk crystals set its energies and levels against tables of the crystals' lattices, energies of formation and HSE06 band edges. Those tables and the comparison with measurements were made beforehand, with older builds of our DFT code. A barrier joins r²SCAN's Fermi level to the bulk's HSE06 band edges through the electrostatic potential in that middle, with spin–orbit coupling in the valence edge. It and the interface energy are means of the cell's two interfaces. The interface energy is against the bulk semiconductor and the strained contact, whose strain energy is r²SCAN's, at the chemical potentials given, which are in the middle of any range that is left free, and against the pure element for any added atoms. What any stress in that crystal adds to their difference is taken out. The comparison with measurements doesn't test that strain energy. The interface energy with no reservoir has each cell at the potentials that favour it least, of those that the two crystals allow. A relaxation has settled once its forces are under 0.12 eV/Å and the next step promises under 0.03 eV, or once they are under 0.35 eV/Å and two steps have gained under 0.03 eV.", "check_against_measurements": {"summary": "This method failed its comparison with measurements on such contacts. Against published electron barriers of 13 contacts on GaN and AlN, it was 1.16 eV off (root mean square), though studies of n-type and p-type layers differ by more than that among themselves. Within one study, the difference between two contacts was 1.00 eV off, which is worse than the 0.42 eV of predicting none. AlGaN₂, BN, most compounds and interface energies are unchecked. That comparison came before the search was made to favour stoichiometric faces, and a rerun of most of its cases was still worse than predicting none. The calculated gaps of GaN and AlN are 3.15 and 5.61 eV, against a measured 3.43 (Liu et al., MRS Proceedings) and 6.02 (Physical Review B 82, 075208, 2010). So these values are this method's, and aren't known to be a real contact's.", "properties": {}}, "notes": ["with one cell, the barrier is that of the arrangement found, and another search could give a different one", "every interface is clean and at 0 K; the search lets the outer 3 to 4 Å of each crystal mix, which for a reactive metal can take up most or all of the contact, as that may be only 11 Å thick", "the search is short and can miss the lowest arrangement, and the barriers have no image lowering or band bending", "the k-mesh is shifted to leave out the zone's centre, so states at a band's very edge aren't sampled; a negative barrier means that the Fermi level lies in the band, and its size is rough", "VASP supplied the band edges' small steps from the k-mesh to the true extrema, and the spin–orbit shift", "in choosing the cells, any more or less N than a stoichiometric face has was priced at whichever end of the semiconductor's range of chemical potentials favours it least"], "electron_barrier_eV": 3.58, "hole_barrier_eV": 2.21, "hse06_band_gap_eV": 5.78, "interface_energy_J_per_m2": 3.88, "interface_energy_with_no_reservoir_J_per_m2": 3.88, "values_are": "means over the cells", "cells_without_a_result": 0, "barrier_standard_error_eV": 0.27, "barrier_standard_error_is": "from the 0.27 eV by which such a contact's cells usually scatter", "chemical_potentials_against_the_elements_eV": {"B": -1.32, "N": -1.32, "Zn": 0.0}, "cells": [{"contact_face": "(10-10)", "contact_strains_percent": [6.8, -2.8], "area_angstrom2": 26.1, "formula": "B40N40Zn22", "electron_barrier_eV": 3.58, "hole_barrier_eV": 2.21, "interface_energy_J_per_m2": 3.88, "rough_electron_barriers_at_the_semiconductors_upper_and_lower_faces_from_the_field_in_its_middle_eV": [3.78, 3.37], "k_mesh": [6, 6, 1], "largest_force_eV_per_angstrom": 0.281, "relaxation_settled": true, "thickest_mixed_layer_angstrom": 0.0, "contact_atoms": 22, "contact_atoms_over_3.6_angstrom_from_the_semiconductors": 13, "structure_from_the_learned_potential": {"lattice_angstrom": [[5.11, -0.0, 0.0], [-0.0, 5.11, 0.0], [0.624, -1.579, 30.956]], "species": ["Zn", "Zn", "Zn", "Zn", "Zn", "Zn", "Zn", "Zn", "N", "N", "B", "B", "B", "B", "N", "N", "N", "N", "B", "B", "B", "B", "N", "N", "N", "N", "B", "B", "B", "B", "N", "N", "N", "N", "B", "B", "B", "B", "N", "N", "N", "N", "B", "B", "B", "B", "N", "N", "N", "N", "B", "B", "B", "B", "N", "N", "N", "N", "B", "B", "B", "B", "N", "N", "N", "N", "B", "B", "B", "B", "N", "N", "N", "N", "B", "B", "B", "B", "N", "N", "N", "N", "B", "B", "B", "B", "N", "N", "Zn", "Zn", "Zn", "Zn", "Zn", "Zn", "Zn", "Zn", "Zn", "Zn", "Zn", "Zn", "Zn", "Zn"], "cartesian_positions_angstrom": [[2.854, 2.559, -12.099], [4.93, 4.152, -11.711], [0.384, 1.552, -11.625], [2.543, -0.001, -11.281], [1.288, 3.275, -9.877], [3.828, 1.659, -9.778], [3.901, 4.473, -8.92], [1.249, 0.578, -8.978], [1.279, 2.476, -8.128], [3.825, 2.652, -8.123], [2.544, 2.557, -7.318], [0.005, 2.554, -7.316], [0.366, 5.109, -7.037], [2.165, 0.004, -7.002], [5.105, 1.282, -6.32], [0.016, 3.827, -6.313], [2.568, 1.279, -6.319], [2.538, 3.833, -6.313], [3.834, 3.837, -5.425], [3.838, 1.265, -5.422], [1.276, 1.302, -5.389], [1.273, 3.812, -5.381], [3.833, 2.55, -4.521], [3.834, -0.002, -4.514], [1.277, 0.0, -4.507], [1.279, 2.556, -4.491], [2.567, 2.554, -3.603], [2.563, 0.001, -3.604], [5.102, 2.556, -3.603], [5.104, 0.0, -3.604], [2.555, 3.832, -2.71], [2.555, 1.278, -2.71], [5.11, 3.832, -2.71], [5.11, 1.278, -2.71], [3.832, 1.278, -1.807], [3.832, 3.832, -1.807], [1.278, 1.278, -1.807], [1.278, 3.832, -1.807], [3.832, 2.555, -0.903], [3.832, 5.11, -0.903], [1.278, 2.555, -0.903], [1.278, 5.11, -0.903], [0.0, 0.0, 0.0], [-0.0, 2.555, 0.0], [2.555, -0.0, 0.0], [2.555, 2.555, 0.0], [-0.0, 1.278, 0.903], [-0.0, 3.832, 0.903], [2.555, 1.278, 0.903], [2.555, 3.832, 0.903], [1.278, 3.832, 1.807], [1.278, 1.278, 1.807], [3.832, 3.832, 1.807], [3.832, 1.278, 1.807], [1.278, 5.11, 2.71], [1.278, 2.555, 2.71], [3.832, 5.11, 2.71], [3.832, 2.555, 2.71], [2.557, 2.554, 3.612], [2.554, -0.002, 3.612], [-0.0, 2.55, 3.614], [0.003, -0.002, 3.611], [2.554, 1.274, 4.514], [5.112, 3.834, 4.515], [2.555, 3.833, 4.517], [5.109, 1.269, 4.516], [3.835, 3.837, 5.413], [3.833, 1.268, 5.414], [1.278, 3.836, 5.417], [1.278, 1.271, 5.413], [3.835, 2.554, 6.301], [1.274, 2.552, 6.317], [1.285, -0.0, 6.326], [3.832, 5.105, 6.333], [2.579, 2.556, 7.189], [5.085, 2.557, 7.201], [0.009, -0.0, 7.234], [2.555, -0.001, 7.24], [2.564, 1.293, 8.127], [2.56, 3.818, 8.123], [5.1, 1.274, 8.132], [5.101, 3.84, 8.129], [1.278, 1.621, 8.846], [1.277, 3.48, 8.832], [3.833, 1.281, 9.156], [3.83, 3.822, 9.153], [3.709, -0.002, 9.949], [3.92, 2.55, 9.975], [1.762, 0.008, 10.595], [0.776, 2.558, 10.716], [4.439, -0.005, 11.739], [3.302, 2.534, 11.813], [1.318, 3.837, 12.884], [1.28, 1.287, 12.881], [3.854, 3.83, 14.015], [3.858, 1.262, 14.054], [1.661, 0.01, 15.024], [0.835, 2.598, 15.083], [4.029, -0.093, 16.382], [3.878, 2.473, 16.729], [1.278, 1.261, 17.161], [1.707, 3.807, 17.27]]}, "structure_relaxed_in_r2scan": {"lattice_angstrom": [[5.11, 0.0, 0.0], [0.0, 5.11, 0.0], [0.928, -1.822, 30.739]], "species": ["Zn", "Zn", "Zn", "Zn", "Zn", "Zn", "Zn", "Zn", "N", "N", "B", "B", "B", "B", "N", "N", "N", "N", "B", "B", "B", "B", "N", "N", "N", "N", "B", "B", "B", "B", "N", "N", "N", "N", "B", "B", "B", "B", "N", "N", "N", "N", "B", "B", "B", "B", "N", "N", "N", "N", "B", "B", "B", "B", "N", "N", "N", "N", "B", "B", "B", "B", "N", "N", "N", "N", "B", "B", "B", "B", "N", "N", "N", "N", "B", "B", "B", "B", "N", "N", "N", "N", "B", "B", "B", "B", "N", "N", "Zn", "Zn", "Zn", "Zn", "Zn", "Zn", "Zn", "Zn", "Zn", "Zn", "Zn", "Zn", "Zn", "Zn"], "cartesian_positions_angstrom": [[2.951, 2.768, -12.051], [4.926, 4.438, -11.393], [0.446, 1.808, -11.525], [2.466, 0.161, -11.384], [1.417, 3.365, -9.815], [3.758, 1.724, -9.815], [3.834, 4.547, -8.821], [1.251, 0.563, -8.858], [1.286, 2.472, -8.129], [3.829, 2.64, -8.137], [2.556, 2.55, -7.307], [0.003, 2.559, -7.322], [0.036, 5.113, -7.125], [2.521, -0.002, -7.127], [5.098, 1.276, -6.324], [0.012, 3.839, -6.322], [2.564, 1.271, -6.322], [2.544, 3.834, -6.32], [3.834, 3.83, -5.418], [3.832, 1.276, -5.414], [1.276, 1.283, -5.415], [1.279, 3.83, -5.409], [3.833, 2.555, -4.518], [3.834, -0.002, -4.513], [1.277, 0.002, -4.51], [1.278, 2.554, -4.515], [2.556, 2.555, -3.611], [2.556, -0.0, -3.61], [5.109, 2.555, -3.61], [5.109, -0.0, -3.609], [2.555, 3.832, -2.71], [2.555, 1.278, -2.71], [5.11, 3.832, -2.71], [5.11, 1.278, -2.71], [3.832, 1.278, -1.807], [3.832, 3.832, -1.807], [1.278, 1.278, -1.807], [1.278, 3.832, -1.807], [3.832, 2.555, -0.903], [3.832, 5.11, -0.903], [1.278, 2.555, -0.903], [1.278, 5.11, -0.903], [0.0, 0.0, 0.0], [0.0, 2.555, 0.0], [2.555, 0.0, 0.0], [2.555, 2.555, 0.0], [0.0, 1.278, 0.903], [0.0, 3.832, 0.903], [2.555, 1.278, 0.903], [2.555, 3.832, 0.903], [1.278, 3.832, 1.807], [1.278, 1.278, 1.807], [3.832, 3.832, 1.807], [3.832, 1.278, 1.807], [1.278, 5.11, 2.71], [1.278, 2.555, 2.71], [3.832, 5.11, 2.71], [3.832, 2.555, 2.71], [2.556, 2.555, 3.612], [2.555, 0.0, 3.613], [-0.0, 2.552, 3.613], [-0.0, 0.001, 3.613], [2.555, 1.279, 4.513], [5.108, 3.832, 4.51], [2.559, 3.832, 4.513], [5.111, 1.276, 4.516], [3.834, 3.836, 5.418], [3.832, 1.274, 5.416], [1.277, 3.836, 5.412], [1.28, 1.274, 5.418], [3.833, 2.554, 6.316], [1.276, 2.558, 6.308], [1.279, -0.002, 6.318], [3.835, 5.111, 6.326], [2.56, 2.555, 7.211], [5.102, 2.555, 7.217], [0.0, 0.001, 7.226], [2.561, 0.003, 7.227], [2.56, 1.292, 8.126], [2.558, 3.821, 8.121], [5.106, 1.271, 8.129], [5.108, 3.84, 8.125], [1.278, 1.32, 8.907], [1.279, 3.789, 8.903], [3.833, 1.275, 9.157], [3.83, 3.83, 9.153], [3.736, -0.005, 9.965], [3.919, 2.554, 9.968], [1.739, 0.004, 10.604], [0.835, 2.567, 10.613], [4.314, -0.023, 11.8], [3.373, 2.532, 11.826], [1.321, 3.826, 12.806], [1.217, 1.284, 12.805], [3.856, 3.81, 14.063], [3.847, 1.243, 14.055], [1.59, -0.007, 14.942], [0.904, 2.581, 14.986], [3.854, -0.034, 16.33], [3.888, 2.532, 16.637], [1.103, 1.222, 17.08], [1.622, 3.747, 17.16]]}}], "notes_on_the_results": {"notes": ["in the cell the relaxation counts as settled only because its last two steps gained under 0.03 eV, so its energy could fall further", "the learned potential has this contact's own cell up to 12% from r²SCAN's, so its choice of cells is less sure"]}, "run_times": ["structure search with the learned potential PET-MAD (102 atoms): 566 s on 16 vCPUs (AMD EPYC).", "r²SCAN relaxation in our DFT code (102 atoms): 468 s on 16 vCPUs (Intel Xeon).", "r²SCAN relaxation of a contact's cell in our DFT code (102 atoms): 115 s on 16 vCPUs (AMD EPYC).", "r²SCAN single point of a contact's cell in our DFT code (102 atoms): 26 s on 16 vCPUs (AMD EPYC).", "r²SCAN single point of the bulk semiconductor in our DFT code (2 atoms): 2 s on 16 vCPUs (AMD EPYC).", "r²SCAN single points of the bulk references in our DFT code, 2 runs (2 to 12 atoms): 3 to 4 s each on 8 vCPUs (AMD EPYC).", "r²SCAN single points of the bulk references in our DFT code, 2 runs (2 atoms): 4 to 7 s each on 16 vCPUs (AMD EPYC, Intel Xeon).", "r²SCAN relaxation of the bulk contact, strained and unstrained, in our DFT code (2 atoms): 175 s on 4 vCPUs (AMD EPYC)."]}